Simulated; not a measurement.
{"formula": "FeS2", "space_group": "C2/m", "property": "relaxed structure and formation energy", "method": {"name": "r²SCAN", "program": "dft", "known_error": "On compounds other than oxides and halides in our tests, it missed measured formation enthalpies by 0.06 eV per atom and volumes by 1.6% on average. Its competing phases and elements may have used any of our builds. Put on one zero, their energies agreed within 0.13 meV per atom in nine of ten, but about one magnetic run in fifty ended in another state."}, "notes": ["A learned potential took the relaxation's first steps, and DFT finished it. No distortion of lower symmetry was looked for, except any that an order of spins or orbitals brings, so the crystal may be unstable against one.", "The hull is built from a list of measured and predicted phases of these elements, in the same method. Most of those were relaxed by a learned potential and then loosely by DFT, which in a few left the potential's cell as it was.", "In our tests the cohesive energies of 22 transition metals missed by 0.4 eV per atom on average, and a compound carries its elements' errors in proportion.", "A label such as Fe1 counts that element's sites, in the structure's order."], "caution": "Some of these results are doubtful; see the notes after them.", "structure": {"cell": {"a": 16.608, "b": 3.4, "c": 4.482, "beta": 97.85}, "sites": [["Fe", "2a", 0, 0, 0], ["Fe", "4i", 0.3386, 0, 0.4269], ["S", "4i", 0.1261, 0, 0.8588], ["S", "4i", 0.2003, 0, 0.2985], ["S", "4i", 0.461, 0, 0.6818]], "relaxed_in": "r²SCAN", "before_relaxation": {"source": "a calculated one from the Alexandria database", "space_group": "C2/m", "cell": {"a": 16.629, "b": 3.41, "c": 4.496, "beta": 97.75}, "sites": [["Fe", "2a", 0, 0, 0], ["Fe", "4i", 0.339, 0, 0.4303], ["S", "4i", 0.125, 0, 0.8511], ["S", "4i", 0.2009, 0, 0.3023], ["S", "4i", 0.4602, 0, 0.6877]]}}, "values": {"formation_energy_eV_per_atom": -0.422, "energy_above_hull_meV_per_atom": 95, "cohesive_energy_eV_per_atom": 3.95, "band_gap_eV": 0.94, "gap_is_direct": false, "least_direct_gap_eV": 1.19, "density_g_per_cm3": 4.77, "volume_Å3_per_atom": 13.93, "magnetic_order": "none", "dimensions_of_bonding": 3, "is_polar": false, "nearest_neighbours_Å": {"S–S": 2.18, "Fe–S": 2.19}, "neighbours": {"Fe1": "6 S (4 at 2.26 and 2 at 2.27 Å) [FeS₆ octahedron, angles 82 to 98°]", "Fe2": "6 S (1 at 2.19, 4 at 2.25 and 1 at 2.29 Å) [FeS₆ octahedron, angles 78 to 101°]", "S1": "1 S at 2.18 Å and 3 Fe (2 at 2.25 and 1 at 2.27 Å)", "S2": "1 S at 2.18 Å and 3 Fe (2 at 2.25 and 1 at 2.29 Å)", "S3": "3 Fe (1 at 2.19 and 2 at 2.26 Å) and 1 S at 2.22 Å"}, "shortest_distances_of_other_pairs_Å": {"Fe–Fe": 3.4}, "lowest_mixture_of_other_formulas": [{"formula": "Fe3S4", "space_group": "Fd-3m", "share_of_atoms": 0.778, "formation_energy_eV_per_atom": -0.545, "structure_is_from": "the Materials Project"}, {"formula": "S", "share_of_atoms": 0.222}], "energy_above_that_mixture_meV_per_atom": 1}, "measured": ["Measured on FeS2 (Pa-3): cohesive energy 1152.1 kJ/mol (298.15 K, atomisation enthalpy at 298 K).", "Measured on FeS2 (Pa-3): cohesive energy 1152.1 kJ/mol, or 3.9802 eV per atom (standard enthalpy of atomisation at 298 K).", "Measured on FeS2 (Pa-3): cohesive energy 1152.1 kJ/mol (298 K).", "Measured on FeS2 (pyrite, Pa-3): density 4.9 g/cm³ (mean specific gravity of gem material).", "Measured on FeS2 (pyrite, Pa-3): density 5.018 g/cm³ (298 K, specific gravity, natural mineral).", "Measured on FeS2 (pyrite, Pa-3): density 5.02 g/cm³ (specific gravity).", "Measured on FeS2 (pyrite, Pa-3): formation enthalpy -178.2 kJ/mol, or -0.6156 eV/atom (298.15 K).", "Measured on FeS2 (pyrite, Pa-3): formation enthalpy -172 kJ/mol (298 K).", "Measured on FeS2 (Pa-3): formation enthalpy -171.5 kJ/mol (298 K).", "Measured on FeS2 (Pa-3): volume 13.24 Å³/atom (diffraction).", "Measured on FeS2 (Pa-3): volume 13.25 Å³/atom (diffraction)."], "notes_on_the_results": {"notes": ["Through its 6 S, Fe1 shares edges with 2 Fe, and corners with 8 Fe (Fe–S–Fe 119 to 120°). Through its 6 S, Fe2 shares edges with 4 Fe, and corners with 4 Fe (Fe–S–Fe 119 to 120°).", "The formation energy is relative to ferromagnetic bcc Fe and orthorhombic S₈.", "The crystal lies 95 meV per atom above another structure of this formula, a measured one (COD 9013067) in space group Pnnm. That structure has a formation energy of −0.518 eV per atom and 13.5 Å³ per atom, and is listed with 6 atoms in its primitive cell. On its own mesh of k-points, that structure's gap is 1.4 eV in r²SCAN.", "Another structure of this formula, a measured one (COD 7700358) in space group Pa-3, lies 84 meV per atom below the crystal.", "This formula's usual form at room temperature is the measured one in space group Pa-3, though that isn't the lowest in this calculation.", "This is the lowest state found from seven collinear starts. With the two compared states relaxed and with the full k-points, the best magnetic state is ferrimagnetic, with moments of up to 3.2 μB, and lies 245 meV per Fe higher.", "The band gap is indirect, from the zone-boundary point k = (0, 0, 0.5) to the zone-boundary point k = (1, 0, 0). The least direct gap lies at the zone-boundary point k = (0, 0, 0.5). Here k is in the reciprocal axes of the conventional cell.", "At its size, the gap in r²SCAN is typically 20 to 40% too narrow, by our tests, and can be under half the real one."]}, "run_times": {"relaxation_and_ground_state": ["The learned potential PET-OMat, first guess at the structure, which DFT may not use (9 atoms): 9 s on 4 vCPUs (AMD EPYC).", "r²SCAN single point, 7 runs (9 atoms): from 8 s (80 k-points, spin-polarised) to 25 s (225 k-points, spin-polarised, light settings) on 4 vCPUs (Intel Xeon), summing to 1.9 min.", "r²SCAN single point, 6 runs (spin-polarised): from 8 s (9 atoms, 240 k-points, light settings) to 35 s (18 atoms, 120 k-points, light settings) on 16 vCPUs (Intel Xeon), summing to 99 s.", "r²SCAN relaxation, 2 runs (9 atoms): 4 s (160 k-points, 6 steps) and 20 s (324 k-points, spin-polarised, 8 steps) on 16 vCPUs.", "r²SCAN single point with band energies, 3 runs (9 atoms, 80 k-points): from 7 s (bands at 22 k-points) to 20 s (bands at 141 k-points) on 4 vCPUs (Intel Xeon), summing to 36 s.", "Together these used 43 vCPU-minutes."]}}